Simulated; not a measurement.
{"formula": "Co(ClO4)2", "space_group": "R-3", "property": "electric field gradients and quadrupole couplings", "method": {"name": "r²SCAN+rVV10", "program": "dft", "known_error": "In our tests on 74 crystals, none a known magnet or with a U, 83 quadrupole couplings lay typically 10% from the measured ones, but small ones can be far off, and in four salts with nearly degenerate d orbitals Fe's Mössbauer splittings were mostly 1.6 to 3 times too large."}, "notes": ["The gradients are for atoms at rest. Vzz is the tensor's principal value of largest size. A coupling is the size of eQVzz/h, for the isotope's tabulated quadrupole moment Q (Stone, IAEA, INDC(NDS)-0833, 2021). A site's number counts its element's sites in the structure's order.", "The gradients are those of the magnetic state, whose order, uneven filling of the orbitals or slight distortion can give a site a gradient or an asymmetry that the structure's symmetry forbids. Where it makes a site's atoms differ, the largest is given. An NQR line leaves out the hyperfine field of that order, which would split it.", "The remaining notes are on the crystal's structure and ground state.", "Without a U, the gap in r²SCAN+rVV10 of a compound with moments on an open d shell can be several times too narrow.", "r²SCAN+rVV10 can choose the wrong magnetic order, or give one to a crystal that really has none."], "caution": "The crystal's structure or ground state is in some doubt; see the notes after the results.", "structure": {"cell": {"a": 4.782, "c": 20.87}, "sites": [["Co", "3a", 0, 0, 0], ["Cl", "6c", 0, 0, 0.2506], ["O", "6c", 0, 0, 0.1832], ["O", "18f", 0.0122, 0.2928, 0.7247]], "relaxed_in": "r²SCAN+rVV10", "starting_structure": "a calculated one from the Materials Project"}, "values": {"sites": {"Co": {"Vzz_1e21_V_per_m2": 9.42, "asymmetry": 0.0, "isotope": "59Co", "quadrupole_coupling_size_MHz": 95.7, "highest_NQR_line_MHz": 20.5}, "Cl": {"Vzz_1e21_V_per_m2": -3.16, "asymmetry": 0.0, "Vzz_axis": "along c (towards a neighbouring O)", "isotope": "35Cl", "quadrupole_coupling_size_MHz": 6.24, "highest_NQR_line_MHz": 3.12}, "O1": {"Vzz_1e21_V_per_m2": 18.3, "asymmetry": 0.0, "isotope": "17O", "quadrupole_coupling_size_MHz": 11.3, "highest_NQR_line_MHz": 3.4}, "O2": {"Vzz_1e21_V_per_m2": 20.4, "asymmetry": 0.14, "isotope": "17O", "quadrupole_coupling_size_MHz": 12.6, "highest_NQR_line_MHz": 3.77}}}, "ground_state": {"method": "r²SCAN+rVV10", "program": "dft", "energy_above_hull_meV_per_atom": 195, "magnetic_order": "ferromagnetic", "kind_of_order_is_decided_in_this_method": false}, "notes_on_the_results": {"notes": ["By Löwdin's projections, Cl's p orbital along the axis of Vzz holds 0.99 electrons, and the two across it 1.01 each on average. These counts move charge from anions to cations, so they compare only between sites with like neighbours, and to about 0.03 electron. In our tests an imbalance of under 0.2 electron followed the gradient poorly.", "The remaining notes are on the crystal's structure and ground state.", "The magnetic order is undecided, since the lowest states are too close to rank with confidence."]}, "run_times": {"this_property": ["r²SCAN+rVV10 single point with electric field gradients (11 atoms, 338 k-points, spin-polarised): 15 s on 16 vCPUs (AMD EPYC).", "r²SCAN+rVV10 single point (11 atoms, 338 k-points, spin-polarised): 19 s on 16 vCPUs (AMD EPYC).", "Together these used 9.1 vCPU-minutes."]}}